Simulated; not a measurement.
{"material": "Fm-3m Al(100) on Fm-3m ThGe(100)", "family": "joints between two conductors", "design": {"substrate": "ThGe", "film": "Al", "fit": 1}, "method": "One abrupt interface between two stoichiometric slabs in vacuum, at 0 K, with the film strained to the substrate. Indices are on the axes of each space group's standard setting. Each crystal was relaxed beforehand in r²SCAN+rVV10 in VASP. The learned potential PET-MAD ranked its faces and endings, and with D3 chose the arrangement, and but for magnetic metals and some other magnets set the film's thinning and inner displacements and each slab's far face, which DFT holds as they are. r²SCAN+rVV10 in our DFT code (PAW, 480 eV, dipole correction) relaxed up to 6 Å on each side of the interface, and the same atoms of each slab alone, for up to three pairs of endings. The values are those of the pair with the highest work of separation less the cost of its two cuts, which is the potential's less what the bare slabs gain in DFT.", "check_against_measurements": {"summary": "The works were compared with published values for 30 pairs. The 6 pairs of solid elements, whose values rest on estimated surface energies, were 0.27 J/m² off (root mean square), but the 24 of a metal on a carbide, nitride or boride, mostly measured as liquid drops and then raised by 28% (the median by which the solid metals' calculated surface energies exceed their liquids' measured surface tensions), were 1.3 J/m² too high on average, and their differences hardly beat predicting none (1.15 against 1.26 J/m²). The work functions of 41 faces, nearly all of elements, were 0.31 eV off, and 0.11 eV too low on average. Works between other compounds, and the distance, are unchecked. About a fifth of the library was added after this comparison: most of its magnets, ordered alloys and semimetals, every crystal of over 24 atoms, and those with Pr, Nd or a noble gas.", "properties": {"work of separation": {"bar": "missed, with an error in a change of 1.18 J/m², against a bar of 0.45 and 1.44 for predicting no change", "least_change_taken_as_resolved": "1.45 J/m²"}, "contact potential": {"bar": "missed, with an error in a change of 0.41 eV, against a bar of 0.30 and 0.82 for predicting no change", "least_change_taken_as_resolved": "0.45 eV"}}}, "warnings": ["Nothing tests whether the two crystals would react, or whether this interface could be grown. Other faces, endings or oxygen contents can give very different values."], "substrate": {"formula": "ThGe", "space_group": "Fm-3m", "lattice_lengths_A": [6.074, 6.074, 6.074], "face": "(100)", "cells_in_the_ending": 1, "outer_planes_before_relaxing": "ThGe, ThGe at 3.0 Å", "bare_work_function_eV": 3.84}, "film": {"formula": "Al", "space_group": "Fm-3m", "lattice_lengths_A": [3.978, 3.978, 3.978], "face": "(100)", "cells_in_the_ending": 1, "outer_planes_before_relaxing": "Al, Al at 2.0 Å", "note": "The lattice lengths are the unstrained crystal's, and the bare levels the strained film's.", "bare_work_function_eV": 4.39}, "fit": "9 cells of Al(100) on 4 of ThGe(100), with [01-1] along [011], in 73.8 Å² and 86 atoms; the film is strained by +1.8% and +1.8% in the plane and −1.7% along its normal", "values": {"work_of_separation_J_per_m2": 1.74, "shortest_distance_across_A": 2.53, "contact_potential_eV": 0.55}, "standard_errors": {}, "definitions": {"work_of_separation_J_per_m2": "The energy to part the interface into two relaxed slabs, with the film still strained.", "shortest_distance_across_A": "The shortest distance between an atom of the substrate and one of the film.", "contact_potential_eV": "The film's work function less the substrate's, on the bare faces that join."}, "search": ["the learned potential PET-MAD, with D3's dispersion, relaxed 32 placings, and has a work of separation of 1.87 J/m² for this one", "ThGe ends, before relaxing and in one cell of its face, in ThGe, ThGe at 3.0 Å"], "other_endings": [], "bonding": "shortest distance across 2.53 Å (Al–Ge, the film's atom first); contacts within 1.17 times their covalent radii and 0.7 Å of both atoms' shortest: Al–Ge 6.8 per nm² at 2.53–2.75 Å, Al–Th 13.6 per nm² at 3.06–3.45 Å", "structure": {"cell_A": [[8.59, 0.0, 0.0], [0.0, 8.59, 0.0], [0.0, 0.0, 35.84]], "symbols": "Th Ge Th Ge Th Ge Th Ge Th Ge Th Ge Th Ge Th Ge Th Ge Th Ge Th Ge Th Ge Th Ge Th Ge Th Ge Th Ge Al Al Al Al Al Al Al Al Al Al Al Al Al Al Al Al Al Al Al Al Al Al Al Al Al Al Al Al Al Al Al Al Al Al Al Al Al Al Al Al Al Al Al Al Al Al Al Al Al Al Al Al Al Al", "substrate_atoms": 32, "positions_from_the_learned_potential_A": [[2.15, 2.15, 7.29], [0.01, 8.59, 7.12], [0.0, 0.0, 10.24], [2.15, 2.15, 10.22], [2.15, 2.15, 13.22], [0.02, 8.58, 13.23], [8.55, 0.04, 16.15], [2.15, 2.15, 16.47], [2.15, 6.44, 7.29], [0.01, 4.29, 7.12], [0.0, 4.3, 10.24], [2.15, 6.45, 10.22], [2.15, 6.45, 13.24], [0.02, 4.32, 13.23], [8.55, 4.26, 16.15], [2.15, 6.45, 16.86], [6.45, 2.15, 7.29], [4.3, 8.59, 7.12], [4.3, 0.0, 10.24], [6.44, 2.15, 10.22], [6.45, 2.15, 13.17], [4.28, 8.58, 13.23], [4.34, 0.04, 16.15], [6.45, 2.15, 16.16], [6.45, 6.44, 7.29], [4.3, 4.29, 7.12], [4.3, 4.3, 10.24], [6.44, 6.45, 10.22], [6.44, 6.44, 13.22], [4.28, 4.32, 13.24], [4.34, 4.26, 16.15], [6.44, 6.45, 16.47], [2.14, 0.73, 28.72], [0.71, 2.16, 26.72], [2.15, 0.73, 24.74], [0.71, 2.16, 22.77], [2.15, 0.78, 20.79], [0.7, 2.16, 18.73], [5.01, 0.73, 28.72], [3.58, 2.16, 26.72], [5.01, 0.73, 24.74], [3.58, 2.16, 22.77], [5.04, 0.76, 20.78], [3.59, 2.16, 18.73], [7.87, 0.73, 28.72], [6.44, 2.16, 26.72], [7.87, 0.73, 24.74], [6.44, 2.16, 22.78], [7.84, 0.76, 20.79], [6.43, 2.16, 18.68], [2.14, 6.45, 28.72], [0.71, 7.89, 26.72], [2.15, 6.46, 24.74], [0.7, 7.9, 22.76], [2.15, 6.45, 20.91], [0.73, 7.86, 19.02], [5.01, 6.45, 28.72], [3.58, 7.89, 26.72], [5.01, 6.46, 24.74], [3.59, 7.9, 22.76], [5.06, 6.45, 20.79], [3.55, 7.86, 19.01], [7.87, 6.45, 28.72], [6.44, 7.89, 26.72], [7.87, 6.46, 24.74], [6.44, 7.9, 22.77], [7.82, 6.46, 20.79], [6.44, 7.89, 18.73], [2.14, 3.59, 28.72], [0.71, 5.03, 26.72], [2.15, 3.59, 24.74], [0.7, 5.01, 22.76], [2.15, 3.54, 20.79], [0.73, 5.04, 19.02], [5.01, 3.59, 28.72], [3.58, 5.03, 26.72], [5.01, 3.59, 24.74], [3.59, 5.01, 22.76], [5.04, 3.56, 20.79], [3.55, 5.04, 19.02], [7.87, 3.59, 28.72], [6.44, 5.03, 26.72], [7.87, 3.59, 24.74], [6.44, 5.02, 22.77], [7.84, 3.56, 20.79], [6.44, 5.01, 18.74]], "relaxed_positions_A": [[2.15, 2.15, 7.29], [0.01, 8.59, 7.12], [0.0, 0.0, 10.24], [2.15, 2.15, 10.22], [2.15, 2.15, 13.28], [0.01, 8.59, 13.22], [8.57, 0.03, 16.17], [2.15, 2.15, 16.43], [2.15, 6.44, 7.29], [0.01, 4.29, 7.12], [0.0, 4.3, 10.24], [2.15, 6.45, 10.22], [2.15, 6.45, 13.31], [0.01, 4.31, 13.22], [8.57, 4.28, 16.17], [2.15, 6.44, 16.59], [6.45, 2.15, 7.29], [4.3, 8.59, 7.12], [4.3, 0.0, 10.24], [6.44, 2.15, 10.22], [6.44, 2.15, 13.22], [4.29, 8.59, 13.22], [4.32, 0.03, 16.17], [6.45, 2.15, 16.19], [6.45, 6.44, 7.29], [4.3, 4.29, 7.12], [4.3, 4.3, 10.24], [6.44, 6.45, 10.22], [6.44, 6.45, 13.28], [4.29, 4.31, 13.22], [4.32, 4.27, 16.17], [6.44, 6.45, 16.43], [2.14, 0.73, 28.74], [0.71, 2.16, 26.74], [2.14, 0.73, 24.75], [0.69, 2.16, 22.74], [2.14, 0.77, 20.81], [0.71, 2.16, 18.78], [5.0, 0.73, 28.74], [3.57, 2.16, 26.74], [5.01, 0.73, 24.75], [3.59, 2.16, 22.74], [5.03, 0.76, 20.78], [3.58, 2.16, 18.78], [7.87, 0.73, 28.74], [6.44, 2.16, 26.74], [7.87, 0.73, 24.75], [6.44, 2.16, 22.74], [7.84, 0.76, 20.78], [6.44, 2.16, 18.72], [2.14, 6.45, 28.74], [0.71, 7.89, 26.74], [2.14, 6.46, 24.75], [0.7, 7.9, 22.72], [2.14, 6.45, 20.88], [0.72, 7.87, 19.04], [5.0, 6.45, 28.74], [3.57, 7.89, 26.74], [5.01, 6.46, 24.75], [3.59, 7.9, 22.72], [5.05, 6.45, 20.81], [3.56, 7.87, 19.04], [7.87, 6.45, 28.74], [6.44, 7.89, 26.74], [7.87, 6.46, 24.75], [6.44, 7.91, 22.74], [7.82, 6.45, 20.81], [6.44, 7.89, 18.78], [2.14, 3.59, 28.74], [0.71, 5.02, 26.74], [2.14, 3.59, 24.75], [0.7, 5.01, 22.72], [2.14, 3.55, 20.8], [0.72, 5.04, 19.04], [5.0, 3.59, 28.74], [3.57, 5.02, 26.74], [5.01, 3.59, 24.75], [3.59, 5.01, 22.72], [5.03, 3.56, 20.78], [3.56, 5.04, 19.03], [7.87, 3.59, 28.74], [6.44, 5.02, 26.74], [7.87, 3.59, 24.75], [6.44, 5.0, 22.74], [7.84, 3.56, 20.78], [6.44, 5.02, 18.78]], "largest_force_eV_per_A": 0.017}, "run_times": ["structure search with the learned potential PET-MAD and D3 (86 atoms): 113 s on 16 vCPUs (AMD EPYC).", "r²SCAN+rVV10 relaxation of a slab in our DFT code, 3 runs (32 to 86 atoms): 37 to 124 s each on 16 vCPUs (AMD EPYC, Intel Xeon).", "r²SCAN+rVV10 single point of a slab in our DFT code, 3 runs (32 to 86 atoms): 11 to 121 s each on 16 vCPUs (AMD EPYC, Intel Xeon)."]}